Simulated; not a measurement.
{"formula": "KHfO(AsO4)", "space_group": "C2/c", "property": "effective masses", "method": {"name": "r²SCAN without spin–orbit coupling or phonons, as the bare bands' conductivity masses, averaged over each edge's carriers at 300 K", "program": "The DFT code and BoltzTraP2 26.3.1", "known_error": "In our tests against HSE06 with spin–orbit coupling, r²SCAN's mean masses were 8% off for the electrons of 12 semiconductors and 13% off for the holes of nine, which were mostly too light."}, "notes": ["A carrier's mass is the harmonic mean over directions.", "The distance to the next band is the least at one k-point, among the states within 0.1 eV of the edge.", "Values are capped at 50 mₑ. A heavier mass is only rough, and the interpolation's noise can make it far too light.", "Coordinates of k are in the reciprocal axes of the conventional cell.", "The remaining notes are on the crystal's structure and ground state.", "The gap in r²SCAN is typically 20 to 30% too narrow, by our tests."], "caution": "The crystal's structure or ground state is in some doubt; see the notes after the results.", "structure": {"cell": {"a": 7.143, "b": 9.375, "c": 7.598, "beta": 115.45}, "sites": [["K", "4e", 0, 0.3301, 0.25], ["Hf", "4a", 0, 0, 0], ["As", "4e", 0, 0.6867, 0.25], ["O", "4e", 0, 0.0621, 0.25], ["O", "8f", 0.0882, 0.2107, 0.6179], ["O", "8f", 0.1892, 0.4217, 0.9031]], "relaxed_in": "r²SCAN", "starting_structure": "a calculated one from the Alexandria database"}, "values": {"electron_mass_mₑ": 0.54, "electron_masses_by_direction_mₑ": {"along b": 0.46, "at 15° from the normal to the bc plane": 0.5, "at 15° from c": 0.71}, "electron_density_of_states_mass_mₑ": 0.53, "effective_density_of_conduction_states_at_300_K_per_cm3": 9.7e+18, "conduction_bottom_at": "Γ", "distance_to_the_next_conduction_band_eV": 1.32, "hole_mass_mₑ": 0.84, "hole_masses_by_direction_mₑ": {"along c": 0.28, "normal to the bc plane": "over 50", "along b": "over 50"}, "hole_density_of_states_mass_mₑ": 8.5, "effective_density_of_valence_states_at_300_K_per_cm3": 6.2e+20, "valence_top_at": "near k = (0.41, 0, −0.01)", "distance_to_the_next_valence_band_eV": 0.2}, "ground_state": {"method": "r²SCAN", "program": "dft", "energy_above_hull_meV_per_atom": 35, "magnetic_order": "none"}, "notes_on_the_results": {"notes": ["The valence band comes within 0.02 eV of its top at Γ too.", "Holes, whose edge lies at a point near k = (0.41, 0, −0.01): 0.28 mₑ along c, 240 normal to the bc plane and 550 along b, with a harmonic mean of 0.84. Their band comes within 0.02 eV of that edge at Γ, where the gap counts as direct. Their density-of-states mass, with all bands and valleys, is 8.49 mₑ. At the edge's own wavevector, the next band lies 0.33 eV lower. Among the states within 0.1 eV of the edge, that vertical distance falls to about 0.20 eV.", "The remaining notes are on the crystal's structure and ground state.", "The crystal lies 35 meV per atom above another structure of this formula, one built by analogy with a form of KTiAsO₅, in space group Pna2_1."]}, "run_times": {"this_property": ["r²SCAN single point with band energies, 5 runs (16 atoms, 45 k-points): from 8 s (bands at 88 k-points) to 42 s (bands at 320 k-points) on 16 vCPUs (Intel Xeon), summing to 2.1 min.", "r²SCAN single point with band energies (16 atoms, 45 k-points, bands at 1 k-point): 18 s on 4 vCPUs (Intel Xeon).", "BoltzTraP2, band interpolation and Boltzmann transport (16 atoms, 4 bands, 589 irreducible k-points): 7 s on 4 vCPUs (Intel Xeon).", "Together these used 36 vCPU-minutes."]}}